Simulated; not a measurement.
{"property": "hyperfine couplings of a paramagnetic defect, as ESR and ENDOR would see them", "host": "wurtzite AlN", "formula": "AlN", "defect": "Zn on a site of Al next to Zn on a site of Al", "symbol": "Zn_Al–Zn_Al", "charge": -1, "spin_S": "1/2", "method": "Every coupling is calculated by DFT, and not measured, in the plane-wave PAW program VASP 6.6.1 (a patched build), with the tensors as in Szász, Hornos, Marsman and Gali (Phys. Rev. B 88, 075202). Each is under its method's name: the screened hybrid HSE06; DD-PBE0, an unscreened hybrid with a share of 1/ε∞ = 0.236 of exact exchange (with ε∞ from r²SCAN in our DFT code); the meta-GGA r²SCAN; or the GGA PBEsol. With less exact exchange a trapped carrier tends to spread further. The cell has 160 sites, on r²SCAN's lattice from our DFT code, with the Γ point alone, a cutoff of 400 eV and the PAW files Al_GW, N and Zn_GW. The starting structure and the spin came from an earlier search over sites, shapes and spins, in r²SCAN and HSE06 in our DFT code. HSE06 relaxed it at that spin, aiming at forces under 0.05 eV/Å. Each method was then made self-consistent at that one structure and spin, from HSE06's orbitals. To show the one k-point's error, which is probably smaller in the hybrids, PBEsol was also run on a 2×2×2 Monkhorst–Pack mesh. The contact term includes VASP's perturbative term for the core's polarisation at N, which VASP finds with a GGA's potential in every method. It leaves out the frozen core's polarisation at Al and Zn. The calculation is scalar-relativistic, with no spin–orbit coupling, and so has no g shift and no orbital term. It has no vibrations either. Nuclear spins, moments and abundances are from EasySpin's table, after Stone (IAEA INDC(NDS)-0658 and 0650). For Zn the quadrupole moment is from Stone's later table (INDC(NDS)-0833).", "lab_check": "For nuclei other than transition-metal guests' own, the method passed its check against 73 measured couplings of 45 centres: HSE06's median error in a coupling's size was 7%, with 65 within 30%. DD-PBE0's was 7%, r²SCAN's 10% and PBEsol's 19%. HSE06's median error in 16 measured quadrupole couplings' sizes was 8%, and 58 of 71 centres had the point group of their source's model. Signs weren't checked, and many of the measured values were read from abstracts or from others' tables. Another 8 measured centres have no finished calculation.", "known_error": "In tests in HSE06 on a few centres, the largest coupling of the atom with the most spin changed by up to 7% in a cell twice as large (5 centres, in SiC, AlN, Si₃N₄ and HfO₂), by up to 3% with a higher cutoff and finer grids (9 centres), and by under 1% when relaxed further (10). In the first two of those tests, weaker couplings changed by up to 11% and 6%. All of those were at the Γ point. For five more centres in smaller cells of InGaZnO₄, In₂O₃ and ZnO, three of them at a mean-value point, the higher cutoff and finer grids changed none by over 4%. In narrower gaps the spin reaches further, and the errors are larger: for Se⁺ in Si, in PBEsol, 512 sites on a mesh changed the nearest Si's coupling by about 20%, and a weaker one by over a factor of two. Each PAW file was tested on a few small radicals or free ions, against all-electron X2C in PySCF in the same functional, with the coupling's operator by our own code. Each isotope below has VASP's error in a for the worst test with s-like spin, and for the worst with pure p or d spin, whose a comes from polarisation alone, where there was such a test. Those errors are percentages of the all-electron HSE06 value, and a positive one lies on the side away from zero. With p or d spin, much of r²SCAN's and PBEsol's difference from HSE06 in a is this error in the core's treatment, so b and the atoms' spins compare the functionals more fairly. The field gradients weren't tested in that way. Quadrupole couplings of B, Zn, Ga, Ge and In may be somewhat off. Searching 61 defects again, with three times the random moves, found a lower state at 7 of their 183 stable charges (4%).", "definitions": "Couplings are for H = S·A·I, with the state's whole spin S, and include the sign of the isotope's magnetic moment. The isotropic part a is the contact term. The axial part b is half of the dipolar principal value of largest size, so an axial tensor has a + 2b along its axis and a − b across it. At g = 2, 28.0 MHz splits a line by 1 mT. Vzz is the electric field gradient's principal value of largest size, and η is |Vxx − Vyy|/|Vzz|. In the methods other than HSE06, b and Vzz are from the principal values whose axes lie nearest to HSE06's. An atom's spin is the net spin, in electrons, of all the space that is nearer to it than to any other atom, so a vacancy's is shared among its neighbours. The parts by angular momentum are those within its PAW sphere, which misses much of a diffuse orbital and can take in some of a neighbour's. Places are in Å from the defect's middle. They and the axes are in the Cartesian frame of the primitive cell below. A small v is a vacancy.", "notes": ["The a of Zn is rough here, as it leaves out the core's polarisation. VASP's term for that is 16% of it in PBEsol.", "The quadrupole coupling of Al may be somewhat too small, through its PAW file."], "structure_in_HSE06": {"in_words": "One Zn lies on a 4-fold site of Al, with 4 N at 1.97 to 2.10 Å. One Zn lies on a 4-fold site of Al, with 4 N at 1.99 to 2.04 Å. Those two atoms are 3.10 Å apart.", "atoms_as_element_x_y_z_spin": ["Zn -0.78 -0.45 -1.26 0.04", "Zn 0.78 0.45 1.26 0.03", "N 0.86 0.50 -1.84 0.00", "N 2.39 -0.54 0.65 0.00", "N 0.73 2.35 0.65 0.00", "N -2.46 0.48 -1.81 0.06", "N -0.82 -2.38 -1.81 0.06", "N -0.93 -0.54 0.83 0.59", "N 0.71 0.41 3.30 0.12"]}, "spin_on_all_atoms_by_element": {"HSE06": {"Al": 0.0, "N": 0.93, "Zn": 0.07}, "DD-PBE0": {"Al": 0.0, "N": 0.92, "Zn": 0.07}, "r²SCAN": {"Al": 0.0, "N": 0.9, "Zn": 0.09}, "PBEsol": {"Al": 0.02, "N": 0.87, "Zn": 0.1}, "PBEsol on the mesh": {"Al": 0.02, "N": 0.87, "Zn": 0.11}}, "isotopes": {"⁶⁷Zn": {"I": "5/2", "γ/2π_MHz/T": 2.669, "Q_barn": 0.122, "natural_abundance_percent": 4.1, "tests_on_radicals": {"with s-like spin": {"all_electron_a_in_HSE06_MHz": 577, "VASP's_error_percent": {"HSE06": -2, "r²SCAN": -1, "PBEsol": 0}}, "VASP's_error_in_b_in_HSE06_percent": 3}}, "¹⁴N": {"I": "1", "γ/2π_MHz/T": 3.078, "Q_barn": 0.02044, "natural_abundance_percent": 99.632, "tests_on_radicals": {"with s-like spin": {"all_electron_a_in_HSE06_MHz": 127, "VASP's_error_percent": {"HSE06": 2, "r²SCAN": 13, "PBEsol": 5}}, "with pure p spin": {"all_electron_a_in_HSE06_MHz": 26.2, "VASP's_error_percent": {"HSE06": 6, "r²SCAN": 67, "PBEsol": 22}}, "VASP's_error_in_b_in_HSE06_percent": 3}}, "²⁷Al": {"I": "5/2", "γ/2π_MHz/T": 11.103, "Q_barn": 0.1466, "natural_abundance_percent": 100.0, "tests_on_radicals": {"with s-like spin": {"all_electron_a_in_HSE06_MHz": 640, "VASP's_error_percent": {"HSE06": -1, "r²SCAN": -5, "PBEsol": 0}}, "with pure p spin": {"all_electron_a_in_HSE06_MHz": -118, "VASP's_error_percent": {"HSE06": 4, "r²SCAN": 11, "PBEsol": -4}}, "VASP's_error_in_b_in_HSE06_percent": 0}}}, "about_the_shells": "No symmetry was imposed on the runs. The approximate point group has those of the crystal's operations that keep the nearby atoms within 0.07 Å (0.2 Å in a flexible network, if its bonds match), and the main spins and their couplings within 15%, in HSE06 or on a mesh if one was run. Spins and tensors are averaged over it, since the supercell and its k-point often have less symmetry than the defect. Where they split like nuclei by more than that, the group found is too low. A shell is the nuclei of one element that lie about as far from the defect's middle and whose principal values match within about 5% of the largest, by symmetry or by chance. Its values are their mean, and its place, neighbours and axis are those of one of them. Only the defect's own atoms, those with the most spin and the most strongly coupled are given, and none that lies nearly as close to the defect's image in the next cell. The values are for one frozen structure, whose spin can be gathered on fewer atoms than ESR finds. A real centre that hops or tunnels between like distortions shows their average, and one on another of the host's sites may differ.", "approximate_point_group": "Cs", "shells": [{"nucleus": "⁶⁷Zn", "count": 1, "role": "the defect's own", "place_Å": "-0.78 -0.45 -1.26", "from_the_nearest_atom_with_the_most_spin_Å": 2.1, "neighbours": "4 N at 1.97 to 2.10 Å", "spin_on_each_atom": {"HSE06": 0.043, "DD-PBE0": 0.044, "r²SCAN": 0.051, "PBEsol": 0.057, "PBEsol on the mesh": 0.059}, "spin_in_its_sphere_in_HSE06": {"s": -0.008, "p": 0.018, "d": 0.037}, "isotropic_a_MHz": {"HSE06": -39.1, "DD-PBE0": -38.8, "r²SCAN": -36.3, "PBEsol": -19.1, "PBEsol on the mesh": -19.5}, "axial_b_MHz": {"HSE06": 7.54, "DD-PBE0": 7.58, "r²SCAN": 7.46, "PBEsol": 6.57, "PBEsol on the mesh": 7.01}, "principal_values_in_HSE06_MHz": [-48.0, -45.3, -24.0], "axis_of_b_in_HSE06": "-0.07 -0.04 1.00", "quadrupole_coupling_eQVzz/h_MHz": {"HSE06": 26.8, "DD-PBE0": 26.8, "r²SCAN": 25.0, "PBEsol": 21.7, "PBEsol on the mesh": 22.6}, "η_in_HSE06": 0.31}, {"nucleus": "⁶⁷Zn", "count": 1, "role": "the defect's own", "place_Å": "0.78 0.45 1.26", "from_the_nearest_atom_with_the_most_spin_Å": 2.03, "neighbours": "4 N at 1.99 to 2.04 Å", "spin_on_each_atom": {"HSE06": 0.03, "DD-PBE0": 0.031, "r²SCAN": 0.041, "PBEsol": 0.048, "PBEsol on the mesh": 0.048}, "spin_in_its_sphere_in_HSE06": {"s": -0.007, "p": 0.008, "d": 0.033}, "isotropic_a_MHz": {"HSE06": -30.2, "DD-PBE0": -29.9, "r²SCAN": -28.7, "PBEsol": -15.6, "PBEsol on the mesh": -15.8}, "axial_b_MHz": {"HSE06": 4.83, "DD-PBE0": 4.87, "r²SCAN": 5.04, "PBEsol": 4.89, "PBEsol on the mesh": 4.9}, "principal_values_in_HSE06_MHz": [-39.5, -30.5, -20.5], "quadrupole_coupling_eQVzz/h_MHz": {"HSE06": 16.2, "DD-PBE0": 16.3, "r²SCAN": 16.4, "PBEsol": 16.1, "PBEsol on the mesh": 16.2}, "η_in_HSE06": 0.8}, {"nucleus": "¹⁴N", "count": 1, "role": "the one with the most spin in HSE06", "place_Å": "-0.93 -0.54 0.83", "neighbours": "2 Al at 1.86 Å and 2 Zn at 2.03 to 2.10 Å", "spin_on_each_atom": {"HSE06": 0.588, "DD-PBE0": 0.584, "r²SCAN": 0.507, "PBEsol": 0.405, "PBEsol on the mesh": 0.415}, "spin_in_its_sphere_in_HSE06": {"s": 0.013, "p": 0.392}, "isotropic_a_MHz": {"HSE06": 15.8, "DD-PBE0": 15.1, "r²SCAN": 30.5, "PBEsol": 10.2, "PBEsol on the mesh": 10.4}, "core's_part_of_a_in_HSE06_MHz": -28.3, "axial_b_MHz": {"HSE06": 28.2, "DD-PBE0": 28.1, "r²SCAN": 24.9, "PBEsol": 19.2, "PBEsol on the mesh": 19.7}, "principal_values_in_HSE06_MHz": [72.2, -12.7, -12.0], "axis_of_b_in_HSE06": "0.39 0.22 0.90", "quadrupole_coupling_eQVzz/h_MHz": {"HSE06": 5.33, "DD-PBE0": 5.3, "r²SCAN": 4.67, "PBEsol": 3.84, "PBEsol on the mesh": 3.9}, "η_in_HSE06": 0.07}, {"nucleus": "²⁷Al", "count": 2, "place_Å": "-0.83 -2.33 1.30", "from_the_nearest_atom_with_the_most_spin_Å": 1.86, "neighbours": "4 N at 1.86 to 1.90 Å", "spin_on_each_atom": {"HSE06": -0.001, "DD-PBE0": -0.001, "r²SCAN": -0.002, "PBEsol": 0.001, "PBEsol on the mesh": 0.001}, "spin_in_its_sphere_in_HSE06": {"s": -0.003, "p": -0.004, "d": 0.003}, "isotropic_a_MHz": {"HSE06": -22.7, "DD-PBE0": -22.4, "r²SCAN": -20.7, "PBEsol": -15.2, "PBEsol on the mesh": -15.4}, "axial_b_MHz": {"HSE06": 0.54, "DD-PBE0": 0.54, "r²SCAN": 0.33, "PBEsol": 0.41, "PBEsol on the mesh": 0.44}, "principal_values_in_HSE06_MHz": [-23.2, -23.2, -21.6], "axis_of_b_in_HSE06": "0.00 0.99 -0.14", "quadrupole_coupling_eQVzz/h_MHz": {"HSE06": 2.96, "DD-PBE0": 2.96, "r²SCAN": 2.98, "PBEsol": 3.07, "PBEsol on the mesh": 3.05}, "η_in_HSE06": 0.78}, {"nucleus": "¹⁴N", "count": 1, "place_Å": "0.71 0.41 3.30", "from_the_nearest_atom_with_the_most_spin_Å": 3.12, "neighbours": "3 Al at 1.85 to 1.87 Å and 1 Zn at 2.04 Å", "spin_on_each_atom": {"HSE06": 0.12, "DD-PBE0": 0.121, "r²SCAN": 0.133, "PBEsol": 0.141, "PBEsol on the mesh": 0.144}, "spin_in_its_sphere_in_HSE06": {"s": 0.005, "p": 0.085}, "isotropic_a_MHz": {"HSE06": 8.2, "DD-PBE0": 8.07, "r²SCAN": 11.3, "PBEsol": 6.81, "PBEsol on the mesh": 6.98}, "core's_part_of_a_in_HSE06_MHz": -6.25, "axial_b_MHz": {"HSE06": 6.3, "DD-PBE0": 6.32, "r²SCAN": 6.89, "PBEsol": 6.94, "PBEsol on the mesh": 7.09}, "principal_values_in_HSE06_MHz": [20.8, 1.92, 1.87], "axis_of_b_in_HSE06": "0.26 0.15 0.95", "quadrupole_coupling_eQVzz/h_MHz": {"HSE06": 1.36, "DD-PBE0": 1.36, "r²SCAN": 1.48, "PBEsol": 1.59, "PBEsol on the mesh": 1.6}, "η_in_HSE06": 0.0}, {"nucleus": "¹⁴N", "count": 2, "place_Å": "-0.82 -2.38 -1.81", "from_the_nearest_atom_with_the_most_spin_Å": 3.21, "neighbours": "3 Al at 1.85 to 1.88 Å and 1 Zn at 2.00 Å", "spin_on_each_atom": {"HSE06": 0.058, "DD-PBE0": 0.059, "r²SCAN": 0.064, "PBEsol": 0.067, "PBEsol on the mesh": 0.067}, "spin_in_its_sphere_in_HSE06": {"s": 0.002, "p": 0.042}, "isotropic_a_MHz": {"HSE06": 3.69, "DD-PBE0": 3.62, "r²SCAN": 4.96, "PBEsol": 2.81, "PBEsol on the mesh": 2.85}, "core's_part_of_a_in_HSE06_MHz": -3.05, "axial_b_MHz": {"HSE06": 3.15, "DD-PBE0": 3.15, "r²SCAN": 3.38, "PBEsol": 3.37, "PBEsol on the mesh": 3.34}, "principal_values_in_HSE06_MHz": [10.0, 0.57, 0.52], "axis_of_b_in_HSE06": "0.04 0.71 0.71", "quadrupole_coupling_eQVzz/h_MHz": {"HSE06": 0.92, "DD-PBE0": 0.92, "r²SCAN": 0.98, "PBEsol": 1.01, "PBEsol on the mesh": 1.01}, "η_in_HSE06": 0.36}, {"nucleus": "²⁷Al", "count": 2, "place_Å": "2.28 -0.48 3.77", "from_the_nearest_atom_with_the_most_spin_Å": 4.36, "neighbours": "4 N at 1.87 to 1.91 Å", "spin_on_each_atom": {"HSE06": 0.001, "DD-PBE0": 0.002, "r²SCAN": 0.001, "PBEsol": 0.002, "PBEsol on the mesh": 0.002}, "spin_in_its_sphere_in_HSE06": {"d": 0.001}, "isotropic_a_MHz": {"HSE06": -4.2, "DD-PBE0": -4.14, "r²SCAN": -5.08, "PBEsol": -4.52, "PBEsol on the mesh": -4.71}, "axial_b_MHz": {"HSE06": 0.58, "DD-PBE0": 0.58, "r²SCAN": 0.57, "PBEsol": 0.61, "PBEsol on the mesh": 0.65}, "principal_values_in_HSE06_MHz": [-4.88, -4.68, -3.04], "axis_of_b_in_HSE06": "0.83 -0.53 0.14", "quadrupole_coupling_eQVzz/h_MHz": {"HSE06": 3.2, "DD-PBE0": 3.2, "r²SCAN": 3.15, "PBEsol": 3.18, "PBEsol on the mesh": 3.13}, "η_in_HSE06": 0.83}, {"nucleus": "¹⁴N", "count": 2, "place_Å": "-0.83 -2.29 3.20", "from_the_nearest_atom_with_the_most_spin_Å": 2.95, "neighbours": "4 Al at 1.88 to 1.90 Å", "spin_on_each_atom": {"HSE06": 0.018, "DD-PBE0": 0.018, "r²SCAN": 0.018, "PBEsol": 0.018, "PBEsol on the mesh": 0.019}, "spin_in_its_sphere_in_HSE06": {"s": 0.001, "p": 0.013}, "isotropic_a_MHz": {"HSE06": 0.9, "DD-PBE0": 0.87, "r²SCAN": 1.19, "PBEsol": 0.52, "PBEsol on the mesh": 0.57}, "core's_part_of_a_in_HSE06_MHz": -0.99, "axial_b_MHz": {"HSE06": 1.13, "DD-PBE0": 1.13, "r²SCAN": 1.1, "PBEsol": 1.04, "PBEsol on the mesh": 1.08}, "principal_values_in_HSE06_MHz": [3.16, -0.24, -0.22], "axis_of_b_in_HSE06": "-0.02 -0.53 0.84", "quadrupole_coupling_eQVzz/h_MHz": {"HSE06": 0.11, "DD-PBE0": 0.11, "r²SCAN": 0.13, "PBEsol": 0.15, "PBEsol on the mesh": 0.13}, "η_in_HSE06": 0.41}], "agreement_between_methods": {"about": "Each is against HSE06. The overlap is 1 − Σ|s − s′|/Σ(|s| + |s′|) over all atoms, and is 1 where their spins are the same. The counts and the mean are over the shells above that have a principal value of 5 MHz or more in HSE06, and the mean is of the changes' sizes, in the principal value whose axis lies nearest to that of HSE06's largest. DD-PBE0 has nearly HSE06's share of exact exchange in this host, so their agreement is little test.", "DD-PBE0": {"overlap_of_the_atoms'_spins": 1.0, "shells_with_the_same_sign_of_a": "6 of 6", "same_strongest_shell": true, "mean_change_in_the_largest_principal_value_percent": 1}, "r²SCAN": {"overlap_of_the_atoms'_spins": 0.92, "shells_with_the_same_sign_of_a": "6 of 6", "same_strongest_shell": true, "mean_change_in_the_largest_principal_value_percent": 11}, "PBEsol": {"overlap_of_the_atoms'_spins": 0.82, "shells_with_the_same_sign_of_a": "6 of 6", "same_strongest_shell": true, "mean_change_in_the_largest_principal_value_percent": 24}}, "host_crystal": {"space_group": "P6_3mc", "primitive_cell_Å": ["3.1071 0.0000 0.0000", "-1.5536 2.6908 0.0000", "0.0000 0.0000 4.9789"], "supercell_matrix": [[-4, 0, 0], [1, -2, 2], [2, 5, 0]], "nearest_image_Å": 12.4}, "run_times": ["a rough start in PBEsol or PBEsol+U, an HSE06 relaxation, and the couplings in HSE06 and then in the three other methods, and in PBEsol on a mesh, in VASP (160 atoms): 4,906 s on 16 vCPUs (AMD EPYC)."]}